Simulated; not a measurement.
{"formula": "AgZr2TeO8", "space_group": "C2/m", "property": "relaxed structure and formation energy", "method": {"name": "r²SCAN", "program": "dft", "known_error": "On oxides and halides in our tests, it missed measured formation enthalpies by 0.07 eV per atom and volumes by 1% on average. Its competing phases and elements may have used any of our builds. Put on one zero, their energies agreed within 0.13 meV per atom in nine of ten, but about one magnetic run in fifty ended in another state."}, "notes": ["A learned potential took the relaxation's first steps, and DFT finished it. No distortion of lower symmetry was looked for, except any that an order of spins or orbitals brings, so the crystal may be unstable against one.", "The values with spin–orbit coupling rest on a further run, with no atom moved and the spins started along c. All the others leave it out.", "The hull is built from a list of measured and predicted phases of these elements, in the same method. Most of those were relaxed by a learned potential and then loosely by DFT, which in a few left the potential's cell as it was.", "In our tests the cohesive energies of 22 transition metals missed by 0.4 eV per atom on average, and a compound carries its elements' errors in proportion.", "A label such as O1 counts that element's sites, in the structure's order.", "Our list of phases has no other structure of this formula, so none was compared.", "Its gap is called direct or indirect in the zone of the magnetic cell, which is twice as large as the crystal's primitive cell and folds its bands.", "r²SCAN can choose the wrong magnetic order, or give one to a crystal that really has none."], "caution": "Some of these results are doubtful; see the notes after them.", "values": {"formation_energy_eV_per_atom": -2.197, "energy_above_hull_meV_per_atom": 38, "cohesive_energy_eV_per_atom": 5.47, "band_gap_eV": 0.71, "gap_is_direct": false, "least_direct_gap_eV": 0.86, "density_g_per_cm3": 6.04, "volume_Å3_per_atom": 12.52, "magnetic_order": "antiferromagnetic", "kind_of_order_is_decided_in_this_method": true, "net_moment_μB_per_formula_unit": 0.0, "formation_energy_with_spin_orbit_eV_per_atom": -2.191, "band_gap_with_spin_orbit_eV": 0.7, "dimensions_of_bonding": 3, "is_polar": false, "nearest_neighbours_Å": {"Te–O": 1.9, "Zr–O": 2.05, "Ag–O": 2.09}, "neighbours": {"Ag": "6 O (2 at 2.09, 2 at 2.26 and 2 at 2.44 Å) [AgO₆ octahedron, uneven bonds, angles 68 to 112°]", "Zr": "6 O at 2.05 to 2.20 Å [ZrO₆ octahedron, angles 75 to 103°]", "Te": "6 O (2 at 1.90, 2 at 1.93 and 2 at 1.94 Å) [TeO₆ octahedron]", "O1": "2 Zr at 2.06 Å and 1 Ag at 2.09 Å", "O2": "1 Te at 1.94 Å and 2 Zr at 2.20 Å", "O3 and O4": "1 Te at 1.90 to 1.93 Å, 1 Zr at 2.05 to 2.10 Å and 1 Ag at 2.26 to 2.44 Å"}, "shortest_distances_of_other_pairs_Å": {"Zr–Zr": 3.26, "Ag–Zr": 3.69}, "lowest_mixture_of_other_formulas": [{"formula": "ZrO2", "space_group": "P2_1/c", "share_of_atoms": 0.375, "formation_energy_eV_per_atom": -3.742, "structure_is_from": "the Materials Project"}, {"formula": "Ag2TeO4", "space_group": "C2/c", "share_of_atoms": 0.292, "formation_energy_eV_per_atom": -0.679, "structure_is_from": "the Materials Project"}, {"formula": "ZrTeO5", "space_group": "C2/c", "share_of_atoms": 0.292, "formation_energy_eV_per_atom": -2.167, "structure_is_by_analogy": true}, {"formula": "O2", "space_group": "C2/m", "share_of_atoms": 0.042, "formation_energy_eV_per_atom": -0.028, "structure_is_from": "the Materials Project"}], "energy_above_that_mixture_meV_per_atom": 38}, "structure": {"cell": {"a": 6.75, "b": 6.682, "c": 6.663, "beta": 91.51}, "sites": [["Ag", "2a", 0, 0, 0], ["Zr", "4i", 0.4961, 0, 0.2448], ["Te", "2c", 0, 0, 0.5], ["O", "4g", 0, 0.3131, 0], ["O", "4h", 0, 0.2904, 0.5], ["O", "4i", 0.1881, 0, 0.2861], ["O", "4i", 0.2029, 0, 0.7029]], "relaxed_in": "r²SCAN", "before_relaxation": {"source": "a calculated one from the Alexandria database", "space_group": "C2/m", "cell": {"a": 6.842, "b": 6.774, "c": 6.741, "beta": 91.25}, "sites": [["Ag", "2a", 0, 0, 0], ["Zr", "4i", 0.497, 0, 0.2457], ["Te", "2c", 0, 0, 0.5], ["O", "4g", 0, 0.3146, 0], ["O", "4h", 0, 0.2906, 0.5], ["O", "4i", 0.1899, 0, 0.2869], ["O", "4i", 0.2015, 0, 0.7044]]}}, "notes_on_the_results": {"notes": ["Through its 6 O, Ag shares edges with 2 Te, and corners with 8 Zr. Through its 6 O, Zr shares edges with 2 Zr, and corners with 4 Ag and 4 Te. Through its 6 O, Te shares edges with 2 Ag, and corners with 8 Zr.", "The formation energy is relative to fcc Ag, ω-Zr (lower in r²SCAN than its usual form), trigonal Te and O₂ molecules.", "Without a U, the gap in r²SCAN of a compound with moments on an open d shell can be several times too narrow."]}, "run_times": {"relaxation_and_ground_state": ["The learned potential PET-MAD, first guess at the structure, which DFT may not use (12 atoms): 12 s on 4 vCPUs (AMD EPYC).", "r²SCAN single point, 6 runs (12 atoms): from 11 s (147 k-points, light settings) to 16 s (144 k-points, spin-polarised, light settings) on 4 vCPUs (AMD EPYC), summing to 85 s.", "r²SCAN single point, 6 runs (spin-polarised): from 10 s to 16 s (both of those: 24 atoms, 72 k-points, light settings) on 16 vCPUs (AMD EPYC), summing to 75 s.", "r²SCAN relaxation, 4 runs (spin-polarised): from 13 s (12 atoms, 256 k-points, 2 steps) to 36 s (24 atoms, 60 k-points, 9 steps) on 16 vCPUs (AMD EPYC), summing to 1.7 min.", "r²SCAN single point with band energies, 4 runs (24 atoms, spin-polarised): from 15 s (48 k-points, bands at 17 k-points) to 68 s (128 k-points, bands at 251 k-points) on 16 vCPUs (AMD EPYC), summing to 2.8 min.", "r²SCAN+SOC single point with band energies (24 atoms, 48 k-points, bands at 17 k-points): 3.5 min on 16 vCPUs (AMD EPYC).", "Together these used 2.6 vCPU-hours."]}}